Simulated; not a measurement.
{"material": "amorphous In₆₆Sn₃₄ oxide", "nominal_atomic_percent": {"In": 24.72, "O": 62.55, "Sn": 12.73}, "how_its_cells_were_made": "The learned potential PET-MAD-S 1.6 cooled 6 melts of about 98 atoms (starting temperature 3600 to 4200 K) at 80 to 92 K/ps, with its pressure corrected to DFT's, to 45% of their starting temperature, and then to 300 K in a few ps. VASP, in r²SCAN+rVV10 without spin, then relaxed each glass's atoms and volume at 0 K. Springs kept the hot anions from pairing. So fast a quench leaves more disorder than a real glass has, and the composition may really crystallise or unmix.", "cell": "Number 2 of 6. One cell's values scatter about the glass's.", "atoms_in_the_cell": {"In": 26, "O": 65, "Sn": 13}, "structure": {"method": "A learned potential's quench, last relaxed in r²SCAN+rVV10 by our DFT code.", "cubic_cell_side_angstrom": 11.118, "positions_angstrom": {"In": [[7.99, 6.13, 0.16], [7.94, 9.35, 10.85], [2.99, 4.55, 9.14], [9.01, 2.92, 9.09], [9.2, 0.06, 7.31], [7.19, 6.46, 4.89], [6.01, 0.6, 2.24], [7.98, 3.45, 2.85], [10.88, 5.65, 9.13], [8.04, 8.14, 7.87], [1.96, 5.98, 1.18], [4.23, 7.11, 6.64], [2.37, 3.06, 2.75], [5.51, 9.3, 4.63], [5.32, 7.55, 9.63], [9.23, 0.92, 0.52], [6.91, 1.21, 5.58], [6.22, 1.83, 9.86], [11.01, 7.63, 6.61], [10.73, 0.96, 3.56], [10.3, 5.82, 3.48], [2.2, 7.73, 3.93], [2.11, 9.93, 6.32], [5.35, 10.3, 7.87], [5.23, 7.04, 1.75], [4.9, 4.17, 4.44]], "O": [[8.68, 2.24, 6.76], [10.94, 0.66, 8.29], [5.28, 2.6, 5.83], [4.91, 11.03, 5.88], [2.82, 6.13, 5.31], [2.02, 10.78, 9.89], [3.23, 7.05, 2.35], [6.14, 5.28, 0.83], [2.8, 3.37, 4.79], [6.45, 7.97, 6.35], [0.99, 8.41, 10.78], [3.61, 0.05, 0.77], [6.72, 4.8, 3.69], [7.32, 10.29, 4.36], [4.64, 5.82, 8.44], [8.17, 1.17, 9.81], [3.55, 8.68, 5.31], [2.22, 0.1, 4.65], [11.07, 5.63, 5.58], [4.09, 8.1, 0.07], [9.82, 7.01, 8.13], [1.83, 9.51, 2.0], [9.5, 3.99, 4.21], [6.99, 3.47, 8.76], [0.44, 2.89, 5.91], [2.72, 3.46, 7.34], [6.66, 7.76, 0.35], [1.54, 5.76, 7.94], [7.16, 6.49, 9.02], [1.27, 1.28, 2.45], [6.12, 2.31, 0.89], [8.14, 5.2, 6.53], [1.77, 2.59, 9.55], [9.3, 9.08, 6.44], [0.66, 5.21, 10.91], [4.73, 10.14, 2.85], [7.05, 1.78, 3.61], [5.9, 7.52, 3.62], [7.57, 10.87, 1.07], [0.45, 7.17, 2.44], [9.33, 7.91, 0.52], [0.93, 9.09, 7.81], [4.06, 1.57, 3.37], [10.61, 10.51, 0.2], [9.3, 9.68, 9.07], [9.83, 0.18, 5.17], [7.15, 0.11, 7.29], [4.11, 8.63, 8.12], [3.05, 2.65, 0.83], [9.63, 2.21, 2.14], [3.47, 5.34, 11.02], [9.22, 4.76, 10.29], [0.75, 8.67, 5.07], [9.11, 5.05, 1.79], [10.41, 2.4, 10.7], [4.72, 0.48, 9.39], [0.76, 4.42, 2.32], [6.65, 9.18, 9.15], [10.59, 3.79, 8.05], [2.52, 0.79, 7.1], [9.02, 7.39, 4.21], [4.49, 3.08, 9.9], [5.48, 5.47, 6.02], [10.14, 10.0, 2.83], [4.03, 4.42, 2.56]], "Sn": [[10.92, 8.82, 1.37], [3.61, 1.49, 5.48], [2.91, 11.11, 2.74], [2.72, 9.44, 0.12], [6.48, 5.05, 7.76], [3.14, 1.4, 10.36], [9.69, 3.87, 6.16], [1.73, 4.67, 6.09], [0.16, 10.0, 9.43], [4.72, 3.87, 0.72], [9.11, 9.45, 4.47], [1.1, 2.13, 7.73], [10.53, 3.94, 0.79]]}}, "density": {"method": "The volume that VASP's r²SCAN+rVV10 gave after the learned potential's quench.", "known_error": "It was 4% from the measured density (root mean square) in 45 oxide glasses and dense films.", "g_per_cm3": 6.73}, "thermal_conductivity": {"method": "Calculated by the harmonic theory of Allen and Feldman, in r²SCAN+rVV10 without spin, by our plane-wave PAW DFT code. That relaxed the cell's atoms again at its volume, to 0.003 eV/Å, and found its force constants by perturbation theory, at 500 eV and Γ. They were interpolated to 4×4×4 wavevectors, with the long-ranged forces of the Born charges. A mode's diffusivity sums its couplings to the others by the heat flux, and we gave that sum's delta function a Gaussian's standard deviation of 1 meV, which is four spacings of the lower half of the modes. The modes have Bose–Einstein statistics, and the structure is frozen at every temperature. Anharmonicity, the long free paths of sound waves, any electrons' heat and a film's interfaces are left out.", "known_error": "It usually reads low, and it failed its check on films. For about 55 bulk oxide glasses at room temperature, it gave a median 0.8 of the measured value, and 0.65 to 1.1 for eight in ten. About a quarter of those were measured as diffusivities, which we multiplied by our own heat capacities. For 19 oxide and nitride films the median was 0.8 too, but that range was 0.5 to 1.6, and it predicted the changes between one laboratory's films no better than assuming none. In–Zn and In–Ga–Zn oxides read 0.45 to 0.75, and no oxide of Hf or Zr could be checked. Other temperatures are nearly unchecked, and the cold values can be much lower still, as Si₃N₄'s was at 100 K.", "at_300_k_w_per_m_k": 0.765, "along_x_y_and_z_at_300_k_w_per_m_k": [0.727, 0.75, 0.818], "by_temperature_w_per_m_k": {"100 K": 0.433, "150 K": 0.565, "200 K": 0.657, "250 K": 0.72, "300 K": 0.765, "400 K": 0.819, "500 K": 0.848, "600 K": 0.865}}, "dielectric_response": {"method": "Perturbation theory in r²SCAN+rVV10 by our DFT code, on a shifted 2×2×2 mesh, with the ions' part from the harmonic modes at Γ. One soft mode can dominate that part in a cell.", "known_error": "These weren't themselves checked against measurements. In 356 oxide cells both constants were a median 2% above those of a method in VASP, whose static constant erred by about 25% against measured oxides. That one was 1.6 to 1.8 times too high for five of nine films with much La or Zr, and only 0.4 to 0.6 of the four highest measured constants, those of Nb₂O₅, SrTa₂O₆, LaLuO₃ and a bismuth borate.", "electronic_dielectric_constant": 4.39, "static_dielectric_constant": 15.6, "mean_born_charges_e": {"In": 3.3, "O": -2.12, "Sn": 3.98}}, "run_times": ["r²SCAN+rVV10 relaxation, perturbation theory with a field and Allen–Feldman sums in our DFT code (104 atoms): 687 s on 16 vCPUs (AMD EPYC)."]}